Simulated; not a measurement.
{"formula": "Sc2C", "space_group": "Fd-3m", "property": "phonon-limited electrical resistivity", "method": {"name": "An attempt at harmonic phonons and their coupling to the electrons by linear response in r²SCAN, without spin–orbit coupling, and then at the Boltzmann equation, whose result our own script scales to the converged plasma energy", "program": "dft"}, "notes": ["The DFT code relaxed the crystal again in r²SCAN, where its volume is the same. Linear response gave its harmonic phonons and their coupling to the electrons, on a mesh that stands for a supercell 13 Å wide. The electrons' smearing of 0.4 eV, with which the phonons were calculated, can hide a weak charge-density wave. For the sums over the Fermi surface, the phonons and their coupling were interpolated onto a much denser mesh."], "caution": "Some of these results are doubtful; see the notes after them.", "structure": {"origin_choice": 2, "cell": {"a": 9.466}, "sites": [["Sc", "32e", 0.2414, 0.2414, 0.2414], ["C", "16c", 0, 0, 0]], "relaxed_in": "r²SCAN", "starting_structure": "a calculated one from the Alexandria database"}, "values": {"resistivity_300K_microohm_cm": null}, "ground_state": {"method": "r²SCAN", "program": "dft", "energy_above_hull_meV_per_atom": 0, "magnetic_order": "none"}, "notes_on_the_results": {"notes": ["No value is given. It is a semimetal or a poor metal, with a plasma energy of 1.1 eV in r²SCAN, whose few carriers depend too much on the functional and the mesh.", "The run's numbers follow all the same. They may be far off.", "By the Boltzmann equation, phonons give a perfect crystal 106 μΩ cm at 300 K.", "Carriers, in r²SCAN: a plasma energy of 1.13 eV, 0.48 states per eV per atom at the Fermi level, and a root mean square speed of 0.13 × 10⁶ m/s. The density of states is averaged over much less than 0.1 eV, and a mean over that range differs from it.", "Scattering: λ = 0.18, and λ_tr = 0.17 with each collision counted by how much it turns the current. Half of λ_tr comes from phonons under 29.8 meV. The lifetime, by Drude's formula, is 36.4 fs.", "In μΩ cm, the resistivity is 1207 λ_tr over the square of the plasma energy in eV, times 0.83 for how fully 300 K excites the phonons, and times 0.80 for the rest: the current favours the states that scatter least, and the bands change within kT of the Fermi level. With only the temperature and the phonons' excitation changed, as in Ziman's formula, it rises by 0.447% per K at 300 K, and falls to 7.52 μΩ cm at 77 K, where that formula errs high. Half of the resistivity at 77 K comes from phonons under 24.5 meV.", "The mean free path, weighted by the current, is 6.68 nm. A square wire 8 nm wide along an edge of the cubic cell would have 184 μΩ cm, if its walls scatter every electron diffusely. Wires in other directions may differ: in our two tests on cubic metals, they gave up to 7% more in NiAl, and about twice as much in ReO₃.", "By Drude's formula, the resistivity is scaled from the plasma energy on the Fermi surface's mesh to the converged one. The mean free path isn't scaled, and its change with the mesh isn't given. With an eighth of the points on the mesh for the Fermi surface, the resistivity comes out within 1%, and the wire's differs by under 1%. The full mesh's density of states is within 3% of the converged one. The phonons' own mesh wasn't refined."], "on_the_method": {"known_error": "In our tests it gave 0.35 to 1.6 times the measured resistivities of 37 compounds, and typically 0.85 times. Those runs had passed the checks that this one failed."}}, "run_times": {"this_property": ["r²SCAN single point, 2 runs (12 atoms): 8 s (4×4×4 k-mesh) and 12 s (432 k-points) on 4 vCPUs (Intel Xeon).", "r²SCAN relaxation (12 atoms, 6×6×6 k-mesh, 3 steps): 18 s on 4 vCPUs (Intel Xeon).", "r²SCAN DFPT electron–phonon coupling with its ground state, Boltzmann resistivity and Eliashberg equations (12 atoms, 4×4×4 k-mesh, 2×2×2 q-mesh, 12×12×12 fine k- and q-mesh): 27 min on 16 vCPUs (Intel Xeon).", "Together these used 7.3 vCPU-hours."]}}